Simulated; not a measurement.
{"formula": "Rb2S3", "space_group": "Cmc2_1", "property": "spontaneous polarisation and its reversal", "method": {"name": "r²SCAN+rVV10, with a search for a non-polar structure from which the Berry phase could be followed, at 0 K", "program": "The DFT code, with our own scripts for that search", "known_error": "In our tests on eight crystals a second program repeated the reference's energy within about 4 meV per atom, but those references all had sound paths to their crystals, and lay less than 200 meV per atom above them."}, "notes": ["The reference was relaxed with its symmetry held, and is given with its own axes, origin and order of sites.", "Of four far references that were found, DFT was given only the one that a learned potential, PET-OMat, chose after relaxing each itself. No value here is the potential's.", "The remaining notes are on the crystal's structure and ground state.", "The gap in r²SCAN+rVV10 is typically 20 to 30% too narrow, by our tests."], "caution": "Some of these results are doubtful; see the notes after them.", "values": {"spontaneous_polarisation_μC_per_cm2": null, "switching_barrier_upper_bound_meV_per_atom": null, "polar_well_depth_upper_bound_meV_per_atom": 102, "ideal_switching_field_upper_bound_MV_per_cm": null, "reference_energy_above_the_crystal_meV_per_atom": 268, "reference_structure": {"space_group": "Cmce", "cell": {"a": 6.997, "b": 10.564, "c": 6.873}, "sites": [["Rb", "8f", 0, 0.1785, 0.3953], ["S", "4a", 0, 0, 0], ["S", "8e", 0.25, 0.4379, 0.25]]}}, "structure": {"cell": {"a": 7.449, "b": 10.387, "c": 7.616}, "sites": [["Rb", "4a", 0, 0.0733, 0], ["Rb", "4a", 0, 0.3957, 0.2258], ["S", "4a", 0, 0.2949, 0.6869], ["S", "8b", 0.2248, 0.3383, 0.8406]], "relaxed_in": "r²SCAN+rVV10", "starting_structure": "a measured one from the Crystallography Open Database"}, "ground_state": {"method": "r²SCAN+rVV10", "program": "dft", "energy_above_hull_meV_per_atom": 0, "magnetic_order": "none"}, "notes_on_the_results": {"notes": ["No polarisation or barrier is given. The reference is a non-polar structure halfway to the reversed crystal, but it has no gap, or one under 0.15 eV, in r²SCAN+rVV10 (whose gaps are usually too narrow). Each atom is taken straight to a nearby place of its kind in the reversed copy, so routes on which a group turns far, and most on which layers slide, aren't tried.", "The search went on to far references, which take a large shear, or a shift of over 1.2 Å for some atom or 0.56 Å as a root mean square. Their paths' values are printed only for comparison, since a real crystal may well not switch by so long a route.", "A far one, in space group Cmcm, lies 102 meV per atom above the crystal, which is lower than any near one, and so sets the depth of the polar well. Its unrelaxed path's barrier is 102 meV per atom, and it carries 14.6 μC/cm².", "The remaining notes are on the crystal's structure and ground state.", "Learned potentials relaxed some other structures of this formula and put them higher, and DFT didn't calculate them, so one may still be lower."]}, "run_times": {"this_property": ["r²SCAN+rVV10 relaxation, 3 runs (10 atoms, 36 k-points): from 10 s (2 steps) to 18 s (9 steps) on 4 vCPUs (AMD EPYC), summing to 42 s.", "r²SCAN+rVV10 relaxation, 2 runs (10 atoms): 8 s (72 k-points, 5 steps) and 8 s (144 k-points, 4 steps) on 16 vCPUs (AMD EPYC).", "r²SCAN+rVV10 single point (10 atoms, 384 k-points): 7 s on 16 vCPUs (AMD EPYC).", "r²SCAN+rVV10 single point (10 atoms, 144 k-points): 13 s on 4 vCPUs (AMD EPYC).", "The learned potential PET-OMat, screening of polarisation-switching paths (10 atoms, 4 paths): 17 s on 4 vCPUs (AMD EPYC).", "r²SCAN+rVV10 single point with band energies (10 atoms, 72 k-points, bands at 76 k-points): 12 s on 16 vCPUs (AMD EPYC).", "r²SCAN+rVV10 single point with band energies (10 atoms, 72 k-points, bands at 4 k-points): 9 s on 4 vCPUs (AMD EPYC).", "r²SCAN+rVV10 single point with Berry-phase polarisation, 10 runs (10 atoms, 7×7×7 k-mesh): 26 to 39 s each on 16 vCPUs (AMD EPYC), summing to 5.5 min.", "Together these used 1.7 vCPU-hours."]}}